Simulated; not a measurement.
{"fragment": "chd", "formula": "C6H8", "covered_by": "CH3*, 6 in the cell, or 5.9 a nm²", "abbreviations": {"chd": "1,3-cyclohexadiene, C6H8"}, "face": "Ru(0001)", "about": "Part of a network of reactions for the thermal atomic layer deposition of Ru on itself. The slab was cut from the crystal at rev-vdW-DF2's lattice (a = 2.711, c = 4.276 Å), and is 6.4 Å thick, with its lowest 50% of atoms held. In rev-vdW-DF2's tests of this slab with Cl, CO and an adatom, a finer k-mesh than the energies' moved an energy of adsorption by up to 0.01 eV (0.5%), a wider cell (where the site was the same) by 0.01 eV (0.6%), and more held layers by 0.07 eV (3.3%), where the percentages are of those energies' mean size.", "method": "Plane-wave PAW DFT in our DFT code. rev-vdW-DF2 made the structures and vibrations, from starts that learned potentials proposed, and r²SCAN+rVV10, optB88-vdW and RPBE are single points on those structures. optB88-vdW is close kin to rev-vdW-DF2, so their agreement shows little. RPBE has no dispersion, so it binds large fragments too weakly, to the slab and to each other. A star marks what is adsorbed. Energies are electronic, with no zero-point energy unless they say so. PET-MAD ran with D3 dispersion. The slab is Ru64, with its lowest 32 atoms held, in a cell of 1.02 nm² by 25 Å, with a dipole correction. Its k-mesh is 2×2 shifted for structures and 3×3 shifted for energies, which are extrapolated from a Gaussian smearing of 0.2 eV. Each energy had a search for lower electronic states. rev-vdW-DF2's also tested for a magnet, and the other methods have spin only where it found one. In a bond or a structure the slab's atoms are marked (s) and the layer's (l), and z is from the slab's highest atom under the layer alone. Atoms count as bonded within 1.22 times the sum of their covalent radii plus 0.1 Å, and hollows of different stacking aren't told apart. Wavenumbers are with the slab held still, so by the reduced mass the stretch of a bond to one of its atoms is too low, by up to about half where that atom is much the lighter. The layer is held still too, so the stretch of a heavy atom's bond to one of its light atoms can be several times too low. The layer's copies are spectators, and whatever the equation names is added to them. Every structure has that same count, which stay whole on the slab but are arranged anew, and its energy is taken against the layer alone, as its own search arranged it, which needn't be the lowest way. What is added can squeeze the spectators into the rest of a small cell, which can cost more than on a wide face at this coverage. Only a metal atom that is added, bare or in a complex, may bond to spectators, and not if one of its ligands is their like. Any other bond to one counts as another species, and so as another step. Whether such a layer would form, or last at a process's temperature, isn't tested here.", "the_layer_alone_in_rev-vdW-DF2": {"copies_by_their_bonds": {"C to 3 Ru": 4, "C to 2 Ru": 2}}, "known_errors": ["Against 9 binding energies of H, O and small molecules on Ru, Rh and Ir, derived from measurements, the mean absolute error was 0.33 eV (29% of the mean size) in rev-vdW-DF2, 0.49 (43%) in r²SCAN+rVV10, 0.33 (29%) in optB88-vdW and 0.29 (25%) in RPBE. In rev-vdW-DF2, all of them were too strong. RPBE's error is mostly that of NH₃ and two alkanes, which it binds too weakly or not at all. In rev-vdW-DF2, 7 differences between them of over 0.2 eV (0.61 on average) were 25% off, and 100% had the right sign. So rev-vdW-DF2 missed our pass mark (0.2 eV and 25%, with differences under 50% off and 85% right in sign). Trends between faces are barely tested. No measured case had a halogen, a precursor or a large ligand, or was on Mo or a compound.", "That check is of clean faces. Among spectators only two values were checked, water's binding among O on Ru and CO's barrier to burning among O on Rh (with 0.44 of a layer, against the measured 0.5), and the mean absolute error was 0.18 eV (20% of the mean size) in rev-vdW-DF2, 0.33 (37%) in r²SCAN+rVV10, 0.18 (21%) in optB88-vdW and 0.27 (30%) in RPBE. These are too few for a pass.", "A lower arrangement may exist. A fragment that is no step's reactant has seldom had such a start.", "Of 161 random states and tops on covered faces, a search twice as long from another seed found one lower by over 0.1 eV for 29 (18%), by 1.12 eV at most, and only a higher one for 25. It found one for 1 of the 2 that had none.", "In 14 random cases with no spin in the narrower cells, VASP's r²SCAN+rVV10 gave the saddles' heights over their two ends within 0.008 eV of this program's on average (1.0% of their mean size), and 0.04 eV at worst."], "search": "The learned potential PET-MAD relaxed 72 starts, and then 32 changes to the lowest. Some were set aside, as it broke up (2 starts). Another learned potential relaxed the lowest again. DFT relaxed 5 of the proposed structures.", "reaction": "chd(g) → chd*", "its_energy_eV": {"covered": {"rev-vdW-DF2": -1.27, "r²SCAN+rVV10": -1.53, "optB88-vdW": -1.36, "RPBE": 0.85, "range": "2.38 eV, 190% of their mean size (0.26 eV without RPBE)", "signs": "differ, but only by RPBE's"}, "clean": {"rev-vdW-DF2": -2.48, "r²SCAN+rVV10": -2.89, "optB88-vdW": -2.29, "RPBE": -0.72}}, "rise_from_the_clean_face_eV": {"rev-vdW-DF2": 1.21, "r²SCAN+rVV10": 1.35, "optB88-vdW": 0.93, "RPBE": 1.57, "range": "0.64 eV, 51% of their mean size (0.42 eV without RPBE)", "signs": "agree"}, "in_rev-vdW-DF2": {"bonded": "C to 2 Ru; C to 1 Ru (×3); H to 1 Ru", "bonded_on_the_clean_face": "C to 1 Ru (×3); C to 2 Ru; H to 1 Ru", "bonds_to_the_slab_Å": {"C1–Ru(s)": [2.36, 2.45], "C3–Ru(s)": [2.19], "C5–Ru(s)": [2.25], "H9–Ru(s)": [1.91], "C13–Ru(s)": [2.18]}, "own_bonds_Å": {"C1–C3": 1.45, "C3–C5": 1.43, "C5–C7": 1.51, "C7–H9": 1.15, "C7–C10": 1.52, "C1–C13": 1.45, "C10–C13": 1.52}, "bader_charge_e": -0.36, "bader_charges_e": {"C1": -0.17, "C3": -0.11, "C5": -0.12, "C7": 0.02, "C10": 0.06, "C13": -0.11}, "work_function_eV": {"the_layer_alone": 3.84, "with_it": 3.92}, "wavenumbers_cm-1": "120 145 167 237 266 294 394 405 509 519 559 696 756 773 828 838 870 890 941 976 990 1055 1089 1111 1140 1184 1238 1283 1308 1348 1367 1402 1426 1486 2378 2866 2890 2919 2988 3055 3079 3135", "to_the_nearest_spectators_Å": ["H11–H(l) 1.88", "H4–H(l) 1.90", "H2–H(l) 2.06"], "structure_Å": "C1 0.00 0.00 1.98; H2 -1.04 0.35 2.15; C3 1.07 0.97 2.14; H4 0.80 1.97 2.48; C5 2.43 0.54 2.19; H6 3.14 1.28 2.54; C7 2.74 -0.88 2.62; H8 3.52 -0.85 3.40; H9 3.27 -1.56 1.86; C10 1.51 -1.62 3.13; H11 1.73 -2.69 3.26; H12 1.28 -1.23 4.14; C13 0.29 -1.39 2.26; H14 -0.58 -1.98 2.56; Ru(s) 0.37 -1.35 0.08; Ru(s) -0.94 0.97 -0.06; Ru(s) 1.81 0.97 0.07; Ru(s) 3.11 -1.38 -0.04; H(l) 1.42 -4.02 1.97; H(l) 2.22 3.22 2.61; H(l) -2.76 -0.70 2.56"}, "run_times": ["a search for a fragment's layers with the learned potential PET-MAD (120 atoms): 2,572 s on 16 vCPUs (AMD EPYC).", "anneals by molecular dynamics, and relaxations with a learned potential, and not DFT (88 atoms): 100 s on one shared H100.", "relaxations with a learned potential, and not DFT, 2 runs (88 to 102 atoms): 2 s each on one shared H100.", "rev-vdW-DF2 relaxation of a slab in our DFT code, 9 runs (88 to 102 atoms): 51 to 217 s each on 16 vCPUs (AMD EPYC, Intel Xeon).", "rev-vdW-DF2 single point on a slab in our DFT code, with a search for lower electronic states, 4 runs (88 to 102 atoms): 25 to 450 s each on 16 vCPUs (AMD EPYC, Intel Xeon).", "a search for a fragment's poses with the learned potential PET-MAD (78 atoms): 195 s on 16 vCPUs (AMD EPYC).", "a search for a fragment's poses among spectators with the learned potential PET-MAD (102 atoms): 430 s on 16 vCPUs (AMD EPYC).", "r²SCAN+rVV10 single point on a slab in our DFT code, with a search for lower electronic states, 2 runs (88 to 102 atoms): 154 to 227 s each on 16 vCPUs (AMD EPYC).", "optB88-vdW single point on a slab in our DFT code, with a search for lower electronic states, 2 runs (88 to 102 atoms): 70 to 93 s each on 16 vCPUs (AMD EPYC, Intel Xeon).", "RPBE single point on a slab in our DFT code, with a search for lower electronic states, 2 runs (88 to 102 atoms): 59 to 95 s each on 16 vCPUs (AMD EPYC, Intel Xeon).", "rev-vdW-DF2 force constants of an adsorbate by finite differences in our DFT code, 3 runs (102 atoms): 461 to 722 s each on 16 vCPUs (AMD EPYC, Intel Xeon)."]}